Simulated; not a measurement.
{"formula": "SrTiV2O8", "space_group": "C2/m", "property": "large polarons", "method": {"name": "r²SCAN, by Fröhlich's model and Feynman's solution of it, from the band masses, the Born charges and the vibrations at Γ", "program": "dft", "known_error": "In our tests on six simple semiconductors and halides, the electrons' coupling lay within 20% of the value that follows from measurements in five (listed by Devreese, arXiv:cond-mat/0004497) and was half of it in CuCl (whose measured phonon we took from memory), and holes, edges of d or f bands and compounds of Pb, Bi or Po weren't tested."}, "notes": ["Masses are in electron masses, at the polar phonons' energy from each band edge, and α is the Fröhlich coupling. The model leaves out short-range forces, which can trap a carrier whatever its α.", "Here k is in the reciprocal vectors of the cell that is given.", "The remaining notes are on the crystal's structure and ground state.", "In our tests on thirteen oxides of pentavalent V, the gap in r²SCAN was from 13% narrower than the measured one to 30% wider, and more often wider."], "caution": "Some of these results are doubtful; see the notes after them.", "values": {"electron_frohlich_coupling": 3.32, "electron_polaron_binding_meV": 239, "electron_polaron_mass_m_e": 3.0, "hole_frohlich_coupling": 4.61, "hole_polaron_binding_meV": 348, "hole_polaron_mass_m_e": null, "mean_longitudinal_polar_phonon_meV": 70}, "structure": {"cell": {"a": 8.569, "b": 5.608, "c": 7.175, "beta": 91.98}, "sites": [["Sr", "2a", 0, 0, 0], ["Ti", "2c", 0, 0, 0.5], ["V", "4i", 0.367, 0, 0.7182], ["O", "4i", 0.2213, 0, 0.5523], ["O", "4i", 0.2962, 0, 0.9287], ["O", "8j", 0.022, 0.2403, 0.3037]], "relaxed_in": "r²SCAN", "starting_structure": "a calculated one, made by putting other elements into a structure from the Materials Project or the Crystallography Open Database and relaxing it with the learned potential PET-OMat"}, "ground_state": {"method": "r²SCAN", "program": "dft", "energy_above_hull_meV_per_atom": 5, "magnetic_order": "none"}, "notes_on_the_results": {"notes": ["ε∞ is 4.21 and ε₀ is 21.6, and 1/ε∞ − 1/ε₀, as a mean over directions, is 0.188. The longitudinal polar modes that screen most lie between 36 and 122 meV. One mean stands for them only roughly.", "Electrons, at Γ: the conductivity mass is 1.2, and α uses ⟨√m⟩² = 1.4. Summed over the polar modes, α is 3.32, and with a mean phonon of 69 meV the length √(ħ/2mω) is 6.3 Å. The polaron is bound by 239 meV, and its mass is 3.0. With the band's anisotropy, the coupling is taken to add to the polaron's mass as α = 3.91 would in a round band. By direction and band, the masses run from about 0.70 to 6.1 or more, so one mass stands for them only roughly.", "Holes, at the zone-boundary point k = (0, 0, 0.5): the conductivity mass is 2.4, and α uses ⟨√m⟩² = 2.8. Summed over the polar modes, α is 4.61, and with a mean phonon of 71 meV the length √(ħ/2mω) is 4.4 Å. The polaron is bound by 348 meV, and its mass is 16. With the band's anisotropy, the coupling is taken to add to the polaron's mass as α = 5.98 would in a round band. By direction and band, the masses run from about 1.2 to 10 or more, so one mass stands for them only roughly. The polaron's mass counts as no value, since at so strong a coupling it rises steeply with any error in α, and the carrier may trap itself.", "The remaining notes are on the crystal's structure and ground state.", "The crystal lies 5 meV per atom above another structure of this formula, one built by analogy with a form of SrTiP₂O₈, in space group C2/c."]}, "run_times": {"this_property": ["r²SCAN DFPT Γ-point phonons, permittivity and Born charges with their ground state (12 atoms, 96 k-points, further k-points of its own for the field's response): 34 s on 16 vCPUs (AMD EPYC).", "r²SCAN single point with band energies, 2 runs (12 atoms, 64 k-points, bands at 105 k-points): 8 s each on 16 vCPUs (AMD EPYC).", "Together these used 13 vCPU-minutes."]}}